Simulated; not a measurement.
{"formula": "K2HI", "space_group": "Pnma", "property": "Bader charges", "method": {"name": "r²SCAN+rVV10, with Bader's analysis of the density", "program": "our DFT code", "known_error": "In our tests on over 100 crystals, our DFT code's and VASP's mean charges of an element differed by 0.01 e in the median, and by about 0.3 e at most, in perchlorates, where our DFT code's match a calculation with all the electrons."}, "notes": ["A Bader charge is not an oxidation state: in a salt it's usually smaller, and in an alloy it also counts how the atoms share the space.", "Our own script averages the atoms' charges, and gives any maximum of the density on a bond between two like atoms of a non-metal or metalloid to those atoms.", "The values leave out spin–orbit coupling.", "The remaining notes are on the crystal's structure and ground state.", "The gap in r²SCAN+rVV10 is typically 20 to 30% too narrow, by our tests."], "values": {"mean_charges_e": {"K": 0.8, "H": -0.78, "I": -0.83}, "mean_basin_volumes_Å3": {"K": 23.3, "H": 21.6, "I": 60.2}}, "structure": {"cell": {"a": 7.62, "b": 4.789, "c": 14.075}, "sites": [["K", "4c", 0.1417, 0.25, 0.2428], ["K", "4c", 0.1816, 0.25, 0.5297], ["H", "4c", 0.4142, 0.25, 0.1108], ["I", "4c", 0.1176, 0.25, 0.8698]], "relaxed_in": "r²SCAN+rVV10", "starting_structure": "a calculated one from the Alexandria database"}, "ground_state": {"method": "r²SCAN+rVV10", "program": "our DFT code", "energy_above_hull_meV_per_atom": 20, "magnetic_order": "none"}, "run_times": {"this_property": ["Our DFT code, r²SCAN+rVV10 single point with Bader charges (16 atoms, 72 k-points): 57 s on 4 vCPUs (Intel Xeon)."]}}